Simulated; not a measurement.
{"formula": "Si", "space_group": "Fd-3m", "property": "the optical frequencies, with the atoms that move in each", "method": {"name": "lattice dynamics at Γ, starting from the crystal as relaxed in PBE0", "program": "our DFT code", "run_in": "PBE0", "as_run": ["Our DFT code calculated the vibrations at Γ by perturbation theory in PBE0, for the relaxed crystal."], "in_general": "The harmonic frequencies at the zone centre of the primitive cell are calculated in the ground state's own method and magnetic order, for a metal or an insulator. They leave out the longitudinal shift, anharmonicity and the rest of the zone, so they can't show that a crystal is stable. Against 15 or more crystals' measurements, r²SCAN's and HSE06's highest frequency was typically 2 or 3% off, more if soft. Our DFT code gives the force constants, or VASP the forces on displaced atoms, from which our own scripts take them. The scripts impose the crystal's symmetry and the acoustic sum rule, and find the modes."}, "notes": ["Our DFT code calculated the vibrations at Γ by perturbation theory in PBE0, for the relaxed crystal."], "structure": {"origin_choice": 2, "cell": {"a": 5.439}, "sites": [["Si", "8a", 0.125, 0.125, 0.125]], "relaxed_in": "PBE0", "starting_structure": "a measured one from the Crystallography Open Database"}, "values": {"lowest_optical_vibration_at_Γ_in_cm⁻¹": 531, "highest_vibration_at_Γ_without_the_longitudinal_shift_in_cm⁻¹": 531}, "notes_on_the_results": {"notes": ["Optical vibrations at Γ in cm⁻¹: 531 (×3).", "The root mean square of all the frequencies at Γ, with the three acoustic ones as zero, is 375 cm⁻¹."]}, "run_times": {"this_calculation": ["Our DFT code, PBE0 DFPT Γ-point phonons with their ground state (2 atoms, 7×7×7 k-mesh): 11 s on 16 vCPUs (Intel Xeon)."]}}